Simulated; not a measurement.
{"formula": "MnB", "space_group": "Pnma", "property": "barrier to an atom's migration", "of": {"atom": "B", "mechanism": "vacancy", "path": "the easiest"}, "method": {"name": "r²SCAN in a supercell, on paths from nudged elastic bands in the learned potential PET-OMat", "program": "The DFT code, with UPET 0.3.1 and ASE 3.30 for the paths", "known_error": "For vacancies in eight pure metals in our tests, plain r²SCAN missed measured barriers by 0.12 eV on average."}, "notes": ["The barrier is the least energy, above the lowest form of one isolated vacancy, at which the hops that were found join into an endless path. The energy to make the vacancy, its binding to other defects, and zero-point motion are left out.", "The supercell has 64 atoms and repeats every 8.2 Å, with the crystal's lattice held. The vacancy is neutral, since the crystal is a metal.", "The potential's own figures and the size corrections come from structures that the learned potential PET-OMat relaxed and DFT didn't. The potential was trained on PBE.", "Each energy has its own size correction, for the strain between the defect and its periodic copies, which the potential finds in a cell of 256 atoms.", "PET-OMat takes no spins as input, and learned mostly from parallel ones.", "The search follows a limited number of forms and hops, and can miss a lower path.", "Fixed settings of the search for hops, unless a run says otherwise: BFGS relaxes the defect's forms to 0.015 eV/Å or for 150 steps, whichever comes first. Each hop is first relaxed halfway along, in up to 5 of the roomiest ways past the atoms in between. Only hops that may bear on a barrier, and a few more, get a band, by one of those ways. Another way gets one only if its middle lies below that band's top, so a lower way can be missed. A band starts with 5 to 9 images between its ends, and has springs of 1 eV/Å² and the improved tangent. FIRE moves it to 0.3 eV/Å or for 25 steps, and then, with its top image climbing and looser limits for the others, to 0.04 eV/Å or for 80 steps. A band that passes a resting place is split there. A top image that hasn't settled is then moved on its own, by BFGS. A hop is given up if its ends relax to other places, if over 0.12 eV/Å is left on its top image, or if an atom jumps over 2.2 Å between images. In a larger cell BFGS relaxes each form and saddle to 0.01 eV/Å or for 110 steps, with a saddle kept from moving along its band. Any band still running 120 minutes into the search is stopped, and so is any relaxation at 180 minutes.", "Fixed settings of DFT's correction of a hop: it takes up to 10 quasi-Newton steps, which start from the potential's force constants and move no atom over 0.2 Å. They end once the next is predicted to change the energy by under 0.02 eV, or 0.06 after the last that is allowed, and that change is added. A saddle whose first forces reach 0.15 eV/Å (rms) is also tested by a step off it, if any step is left.", "The remaining notes are on the crystal's structure and ground state.", "r²SCAN can give a metal moments that are too large, or that the real one lacks, and can choose the wrong order."], "values": {"barrier_eV": 1.13, "path_crosses_the_crystal": "along b", "hops_calculated_in_DFT": [{"between": "two B sites", "length_Å": 1.8, "saddle_above_the_lowest_form_eV": 1.13}], "neighbours_of_the_moving_atom": {"at_the_limiting_saddle": "4 Mn at 2.03 Å and 2 B at 2.23 Å", "nearest_other_atom_there": "Mn at 2.83 Å", "nearest_Mn_there_had_they_not_moved": "1.98 Å", "nearest_Mn_when_it_is_on_its_lattice_site": "7 at 2.16 to 2.22 Å"}, "size_correction_in_the_barrier_eV": -0.01, "by_the_learned_potential_alone": {"barrier_eV": 0.91, "energies_along_the_limiting_hop_without_size_correction_eV": [0.0, 0.24, 0.7, 0.91, 0.74, 0.27, 0.01], "limiting_hop_bows_by_Å": 0.0}}, "structure": {"cell": {"a": 5.482, "b": 2.957, "c": 4.107}, "sites": [["Mn", "4c", 0.1748, 0.25, 0.1225], ["B", "4c", 0.0339, 0.25, 0.6161]], "relaxed_in": "r²SCAN", "starting_structure": "a measured one from the Crystallography Open Database"}, "ground_state": {"method": "r²SCAN", "program": "dft", "energy_above_hull_meV_per_atom": 0, "magnetic_order": "ferromagnetic"}, "notes_on_the_results": {"notes": ["The supercell's net moment is 68.7 μB with the vacancy at rest, and 68.2 at the saddle. Each was started from one pattern of spins, and other states of the spins or orbitals, which weren't searched, could shift the barrier.", "On the potential's vacancy and saddle, r²SCAN found forces of 0.13 eV/Å (rms). Relaxing them in r²SCAN moved atoms by up to 0.07 Å. That took 1 step for the vacancy and 1 step for the saddle.", "Of 8 candidate hops, the potential has a finished band for 6. With no correction for the cell's size, it has the limiting hop's top at 0.91 eV. The lowest hops that this calculation left to the potential are one of 2.95 Å along ⟨201⟩, with its top at 2.82 eV; one of 3.47 Å, at 3.82 eV; one of 4.07 Å in the ac plane, at 3.91 eV. Those with no finished band include one of 4.01 Å, whose roughly relaxed middle lies at 3.98 eV.", "Joining hops into one network in all three directions takes 3.40 eV, by a calculation that rests partly on structures which only the potential relaxed.", "In the supercell the potential has 0.91 eV for the saddle that limits its own easiest path, and on the same structures, with no atom moved, a second potential, MACE-MPA-0, has 0.81 eV."]}, "run_times": {"this_property": ["The learned potential PET-OMat, relaxations and nudged elastic bands for a vacancy's hops, then single points of the smaller cell in MACE-MPA-0 (63 atoms, at least 6 paths, minima and saddles relaxed again with 255 atoms): 6.4 min on 16 vCPUs (Intel Xeon).", "The learned potential PET-OMat, finite-difference Hessian to precondition DFT's steps, 2 runs (63 atoms): 33 to 34 s each on 4 vCPUs (AMD EPYC).", "r²SCAN single point, 4 runs (63 atoms, 96 k-points, spin-polarised): 1.9 to 3.0 min each on 16 vCPUs (AMD EPYC), summing to 9.4 min.", "Together these used 4.3 vCPU-hours."]}}